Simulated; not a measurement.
{"formula": "PdTe2", "space_group": "P-3m1", "property": "the band gap as a Kohn–Sham gap plus an explicit derivative discontinuity", "method": {"name": "the GLLB-SC potential, starting from the crystal as relaxed in r²SCAN+rVV10", "program": "GPAW 26.7.0", "run_in": "GLLB-SC", "in_general": "Kuisma and colleagues' potential (2010) models exact exchange, and jumps when an electron is added. It runs self-consistently on the ground state's structure, in any antiferromagnetic order, without spin–orbit coupling. Against measured gaps (Tran and Blaha's list, 2017), at measured cells, ours err by 0.35 eV without bias for 29 common s–p semiconductors. They average 0.8 eV too high for 19 wide-gap insulators, and 0.9 too low for four copper(I) compounds. GPAW gives the levels and the discontinuity, and our own scripts find the band edges. Any check in JDFTx uses pseudopotentials from an atomic solver of our own, since it can't read GPAW's files."}, "values": {"band_gap_in_GLLB-SC_in_eV": 0, "excess_of_the_least_direct_gap_over_the_band_gap_in_GLLB-SC_in_eV": null}, "structure": {"cell": {"a": 4.052, "c": 5.161}, "sites": [["Pd", "1a", 0, 0, 0], ["Te", "2d", "1/3", "2/3", 0.2658]], "relaxed_in": "r²SCAN+rVV10", "starting_structure": "a measured one from the Crystallography Open Database"}, "notes_on_the_results": {"notes": ["Band gap in GLLB-SC, by GPAW, on the structure that r²SCAN+rVV10 gave: none, so it is a metal. It was run without spin, as the ground state has no moments, so a gap that needs moments, as a Mott insulator's does, would be missed.", "With no gap between the Kohn–Sham levels, there is no derivative discontinuity to add.", "Band gap in r²SCAN+rVV10 itself, by our DFT code in the ground state: none, so it is a metal."]}, "run_times": {"this_calculation": ["GPAW, GLLB-SC ground state and band-edge search (3 atoms, 384 k-points): 43 s on 16 vCPUs (AMD EPYC)."]}}